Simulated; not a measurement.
{"formula": "RuHCl6", "space_group": "C2/m", "property": "altermagnetism and spin splitting", "method": {"name": "r²SCAN+rVV10", "program": "dft", "known_error": "Its classing of a given order agreed with a second analysis for all 137 antiferromagnets in our tests, so it is as sure as the calculated order and structure."}, "notes": ["The remaining notes are on the crystal's structure and ground state.", "Without a U, the gap in r²SCAN+rVV10 of a compound with moments on an open d shell can be several times too narrow.", "r²SCAN+rVV10 can choose the wrong magnetic order, or give one to a crystal that really has none."], "caution": "The crystal's structure or ground state is in some doubt; see the notes after the results.", "values": {"is_altermagnet": false, "largest_spin_moment_within_a_sphere_μB": 1.61}, "structure": {"cell": {"a": 6.152, "b": 10.408, "c": 6.015, "beta": 113.14}, "sites": [["Ru", "2a", 0, 0, 0], ["H", "2c", 0, 0, 0.5], ["Cl", "4i", 0.2157, 0, 0.7473], ["Cl", "8j", 0.2429, 0.1542, 0.235]], "relaxed_in": "r²SCAN+rVV10", "starting_structure": "a calculated one from the Alexandria database"}, "ground_state": {"method": "r²SCAN+rVV10", "program": "dft", "energy_above_hull_meV_per_atom": 31, "magnetic_order": "antiferromagnetic"}, "notes_on_the_results": {"notes": ["In the calculated order, spins are opposed in all of the Ru–Ru pairs at 6.02 Å and in all at 6.05 Å. The real crystal's pattern can be another.", "It isn't an altermagnet, since a translation takes one spin's atoms to the other's, which makes the two spins' bands the same at every k-point. None of the orders that were searched is one.", "The remaining notes are on the crystal's structure and ground state.", "The ground state leaves out spin–orbit coupling, which is strong on Ru, and can change or remove the moments, and with them the order and any gap."]}}